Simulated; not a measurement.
{"material": "amorphous SiO₂/largely crystalline HfO₂ with an oxide layer of 50% Ag and 50% Mg", "family": "dipole layers between amorphous silica and largely crystalline hafnia", "design": {"dopant": "Mg", "codopant": "Ag", "share": 50}, "added_cations_1e14_per_cm2": {"Ag": 3.63, "Mg": 3.63}, "method": "Learned potentials made this structure. NEP89 quenched the two films, and PET-MAD relaxed them, and then, with every mass set to 25 u, melted the middle of the stack at 5000 K, held it at 3200 K for 4.5 ps, cooled it to 1400 K in 9 ps and then to 100 K, and relaxed it. r²SCAN at 500 eV (PAW, Γ point, dipole correction) then relaxed it for up to 12 steps, towards 0.12 eV/Å. Atoms tagged 0 stayed where the potentials put them, and those tagged 2 moved as one body. The undoped stacks' and crystalline oxides' values were calculated beforehand in the DFT code, with the same PAW files. A threshold shift is the vacuum step of a blank, which is the same stack with a layer of HfO₂, less this stack's.", "check_against_measurements": "This method missed its check: for six elements, differences between mean shifts were 0.32 V off, where 0.25 was allowed and predicting no change gives 0.44. That supports a large change's direction, and not its size. The other quantities are unchecked. No measured shift was compared for Ag.", "limits": "There is no silicon channel, gate metal or fixed charge, and the layer was put at the interface by hand. The potentials have no explicit long-range electrostatics. PET-MAD's energies favour large dipoles more than r²SCAN's do, so it probably exaggerates differences between layers. The slab's free faces can set its gap. The melt's height is fixed by an assumed volume for each oxide, which the added thickness mostly repeats.", "note": "This is one small glass. Its step scatters from glass to glass by 0.6 to 1.2 V, depending on the layer, so only the mean of many is a prediction. A state's shares are as the DFT code divides it among the atoms, and another division would give other shares.", "zero_of_the_shifts": "The blank only adds HfO₂ to HfO₂, which should shift nothing, yet its vacuum step lies 0.26 ± 0.05 V from that of the stack with no layer, for an unknown cause. So the zero of these shifts is unsure by about that much, and those from the blank were mostly more negative than the measured ones.", "threshold_shift_of_all_cells_V": {"mean": -0.776, "standard_error": 0.081, "cells": 123, "mean_from_the_stack_with_no_layer": -0.506}, "r2SCAN": {"vacuum_step_hafnia_less_silica_eV": -0.308, "slab_gap_eV": 3.089, "highest_filled_state_shares": {"O": 0.95, "Si": 0.0, "Hf": 0.05, "Ag": 0.01, "Mg": 0.0}, "lowest_empty_state_shares": {"O": 0.44, "Si": 0.02, "Hf": 0.08, "Ag": 0.44, "Mg": 0.02}, "threshold_shift_V": -1.319, "largest_force_left_eV_per_angstrom": 0.091, "dopants": {"Ag": {"effective_coordination_number": 2.81, "oxygen_bond_angstrom": 2.347, "share_of_its_oxygens_on_Si": 0.58, "share_of_its_oxygens_on_Hf": 0.67}, "Mg": {"effective_coordination_number": 3.47, "oxygen_bond_angstrom": 1.968, "share_of_its_oxygens_on_Si": 0.77, "share_of_its_oxygens_on_Hf": 0.38}}, "Si_O_Si_bridges": 41, "oxygens_on_one_Si": 14, "O_O_bonds": 0}, "structure_from_the_learned_potentials": {"cell_angstrom": [10.5, 10.5, 28.0], "elements": "O O O Si O Si Si Si O O O O O O Si O Si Si O O O O O O Si O Si O O Si Si Si O Si O O O Si Si O O O O O O O O Si O O O Si O Si O O O O O O Si O Si O Si O Si O Si O Si O O O O O O O Hf O O O O O O Hf Hf Hf O Hf O Hf O O Hf O O O O O O O O O O Hf O O Hf O O O O Hf O Hf Hf O O O O Hf O Hf O O Hf O O O Hf Hf O O Hf Hf Hf Hf O Hf Hf O O Hf Ag Mg Mg O Ag Mg Ag O O O Mg Ag O O", "tags": "10100011111111100111100011000101010111110011101110101110000000100111000011211211212212221111122212121121122211221111222221211221111121222221222111111111111111", "positions_angstrom": [[2.652, 5.771, 10.502], [4.009, 0.845, 5.621], [2.528, 2.962, 14.867], [4.506, 9.771, 5.736], [3.148, 3.468, 6.088], [2.521, 4.906, 6.684], [3.592, 4.866, 9.594], [9.392, 2.94, 9.094], [7.297, 4.799, 12.253], [7.817, 8.353, 15.035], [9.758, 5.168, 11.367], [7.919, 0.407, 10.869], [1.052, 6.852, 12.232], [6.337, 6.377, 14.166], [5.54, 0.01, 13.591], [4.399, 2.02, 7.981], [7.486, 9.611, 5.927], [4.15, 1.978, 9.569], [2.061, 2.407, 12.443], [3.198, 0.808, 10.147], [5.483, 10.477, 11.949], [7.993, 0.663, 5.786], [10.472, 0.589, 6.17], [8.596, 8.468, 5.513], [6.357, 0.487, 10.656], [5.766, 6.787, 11.514], [9.773, 7.464, 6.068], [3.448, 8.718, 5.024], [9.188, 4.302, 8.198], [1.289, 2.96, 13.751], [3.411, 1.947, 6.683], [5.958, 5.657, 12.729], [0.634, 7.739, 5.179], [0.033, 5.702, 12.698], [2.069, 1.305, 7.341], [10.499, 0.326, 11.444], [8.798, 9.232, 12.694], [8.298, 9.663, 14.158], [2.02, 7.201, 10.975], [8.307, 3.3, 10.327], [2.666, 6.396, 5.976], [0.243, 10.16, 8.566], [9.27, 8.766, 10.114], [3.394, 3.322, 10.055], [9.455, 6.312, 13.703], [9.349, 5.873, 5.996], [5.732, 9.825, 9.668], [9.226, 9.918, 11.269], [1.174, 7.818, 9.715], [8.902, 1.745, 8.064], [5.669, 1.874, 10.222], [9.834, 4.478, 6.709], [5.186, 5.078, 9.731], [8.242, 4.83, 10.928], [0.311, 2.675, 9.692], [1.863, 9.152, 6.864], [10.144, 7.732, 7.645], [6.03, 9.548, 5.154], [9.42, 3.087, 5.904], [0.948, 4.583, 6.858], [9.185, 1.55, 6.464], [3.348, 5.159, 8.042], [6.069, 6.401, 9.934], [7.209, 9.273, 7.49], [2.166, 7.961, 5.75], [7.153, 2.412, 17.831], [10.458, 8.587, 8.999], [7.628, 5.942, 9.897], [1.078, 0.036, 7.226], [4.611, 9.432, 7.333], [5.838, 8.989, 8.288], [5.655, 7.423, 8.676], [2.115, 1.033, 17.41], [6.828, 6.617, 16.774], [1.659, 4.472, 22.923], [8.561, 7.654, 18.775], [5.489, 7.749, 19.237], [4.098, 0.963, 22.973], [0.402, 0.812, 15.965], [0.405, 4.408, 19.258], [1.694, 2.726, 20.967], [10.43, 9.781, 17.39], [1.658, 0.972, 22.92], [6.911, 7.967, 22.924], [0.584, 0.997, 19.432], [5.536, 4.466, 21.45], [0.287, 4.469, 21.448], [8.204, 6.216, 22.548], [3.259, 3.35, 18.597], [1.45, 2.731, 18.791], [0.578, 7.998, 19.325], [6.974, 6.322, 18.819], [7.097, 0.258, 13.983], [4.101, 4.465, 22.974], [5.535, 0.965, 21.451], [9.348, 0.968, 22.976], [9.623, 6.921, 16.528], [1.696, 9.717, 20.966], [1.964, 0.028, 15.047], [9.351, 4.467, 22.973], [6.78, 9.231, 17.277], [4.598, 1.257, 14.002], [9.667, 2.72, 21.158], [8.584, 5.08, 18.382], [3.219, 8.981, 18.571], [8.202, 9.715, 22.549], [9.672, 9.72, 21.16], [4.419, 2.715, 21.16], [8.74, 8.679, 17.078], [0.807, 4.493, 13.471], [6.946, 6.218, 20.964], [9.67, 6.218, 21.154], [4.602, 10.044, 16.557], [8.208, 6.137, 15.181], [1.674, 6.212, 17.577], [3.548, 1.097, 15.881], [8.201, 2.717, 22.551], [4.42, 9.714, 21.158], [6.947, 9.712, 20.967], [6.91, 4.469, 22.92], [1.66, 7.966, 22.917], [8.656, 3.417, 17.334], [1.697, 6.214, 20.961], [1.415, 9.769, 18.84], [4.747, 2.555, 16.578], [4.421, 6.215, 21.157], [0.285, 0.971, 21.45], [4.112, 7.208, 16.45], [5.209, 0.957, 19.284], [10.439, 2.478, 17.172], [5.15, 9.646, 18.503], [5.243, 2.837, 18.496], [9.352, 7.965, 22.97], [8.193, 4.201, 15.586], [0.288, 7.966, 21.445], [5.539, 7.964, 21.451], [2.952, 6.214, 22.546], [2.95, 2.717, 22.549], [4.1, 7.964, 22.974], [10.416, 6.276, 18.473], [2.952, 9.714, 22.548], [6.944, 2.716, 20.968], [6.908, 0.966, 22.92], [5.662, 8.12, 15.764], [5.702, 4.034, 15.272], [1.382, 1.55, 10.777], [3.937, 9.706, 10.88], [5.758, 4.671, 19.192], [9.276, 2.243, 12.354], [3.323, 7.008, 18.254], [2.456, 8.388, 15.513], [4.808, 4.574, 13.024], [0.056, 2.081, 14.325], [5.08, 9.07, 14.082], [3.846, 2.931, 13.127], [2.304, 4.672, 16.262], [3.131, 8.203, 11.428], [9.307, 10.267, 15.246]]}, "structure_after_r2SCAN": {"cell_angstrom": [10.5, 10.5, 28.0], "elements": "O O O Si O Si Si Si O O O O O O Si O Si Si O O O O O O Si O Si O O Si Si Si O Si O O O Si Si O O O O O O O O Si O O O Si O Si O O O O O O Si O Si O Si O Si O Si O Si O O O O O O O Hf O O O O O O Hf Hf Hf O Hf O Hf O O Hf O O O O O O O O O O Hf O O Hf O O O O Hf O Hf Hf O O O O Hf O Hf O O Hf O O O Hf Hf O O Hf Hf Hf Hf O Hf Hf O O Hf Ag Mg Mg O Ag Mg Ag O O O Mg Ag O O", "tags": "10100011111111100111100011000101010111110011101110101110000000100111000011211211212212221111122212121121122211221111222221211221111121222221222111111111111111", "positions_angstrom": [[2.524, 5.752, 10.49], [4.009, 0.845, 5.621], [2.44, 3.269, 14.866], [4.506, 9.771, 5.736], [3.148, 3.468, 6.088], [2.521, 4.906, 6.684], [3.54, 4.9, 9.612], [9.409, 2.944, 9.088], [7.21, 4.792, 12.191], [7.674, 8.703, 15.04], [9.688, 5.273, 11.389], [7.927, 0.46, 10.775], [0.96, 7.047, 12.156], [6.362, 6.445, 14.124], [5.502, 0.298, 13.561], [4.399, 2.02, 7.981], [7.486, 9.611, 5.927], [4.146, 2.007, 9.569], [1.98, 2.667, 12.438], [3.206, 0.849, 10.192], [5.481, 10.62, 11.926], [7.993, 0.663, 5.786], [10.472, 0.589, 6.17], [8.596, 8.468, 5.513], [6.36, 0.546, 10.606], [5.868, 6.919, 11.49], [9.773, 7.464, 6.068], [3.448, 8.718, 5.024], [9.188, 4.302, 8.198], [1.218, 3.257, 13.733], [3.411, 1.947, 6.683], [5.955, 5.758, 12.692], [0.634, 7.739, 5.179], [-0.071, 5.933, 12.683], [2.069, 1.305, 7.341], [10.504, 0.408, 11.426], [8.735, 9.411, 12.693], [8.244, 9.945, 14.124], [2.006, 7.236, 10.933], [8.353, 3.306, 10.341], [2.666, 6.396, 5.976], [0.243, 10.16, 8.566], [9.303, 8.787, 10.146], [3.382, 3.346, 10.052], [9.354, 6.589, 13.66], [9.349, 5.873, 5.996], [5.728, 9.845, 9.663], [9.23, 10.003, 11.245], [1.222, 7.864, 9.646], [8.902, 1.745, 8.064], [5.689, 1.933, 10.158], [9.834, 4.478, 6.709], [5.112, 5.152, 9.815], [8.209, 4.843, 10.912], [0.352, 2.698, 9.631], [1.863, 9.152, 6.864], [10.144, 7.732, 7.645], [6.03, 9.548, 5.154], [9.42, 3.087, 5.904], [0.948, 4.583, 6.858], [9.185, 1.55, 6.464], [3.348, 5.159, 8.042], [6.07, 6.43, 9.936], [7.209, 9.273, 7.49], [2.166, 7.961, 5.75], [7.094, 2.919, 17.846], [10.457, 8.6, 8.997], [7.599, 5.9, 9.826], [1.078, 0.036, 7.226], [4.611, 9.432, 7.333], [5.838, 8.989, 8.288], [5.655, 7.423, 8.676], [2.079, 1.431, 17.4], [6.741, 7.039, 16.759], [1.559, 4.958, 22.891], [8.486, 8.121, 18.758], [5.395, 8.214, 19.229], [3.998, 1.448, 22.941], [0.346, 1.182, 15.939], [0.282, 4.827, 19.175], [1.594, 3.211, 20.935], [10.333, 10.237, 17.392], [1.558, 1.457, 22.888], [6.811, 8.452, 22.892], [0.495, 1.462, 19.402], [5.436, 4.952, 21.418], [0.188, 4.954, 21.416], [8.104, 6.701, 22.516], [3.178, 3.818, 18.516], [1.381, 3.174, 18.75], [0.497, 8.467, 19.3], [6.891, 6.777, 18.804], [7.067, 0.567, 13.925], [4.001, 4.95, 22.942], [5.435, 1.45, 21.419], [9.249, 1.453, 22.944], [9.557, 7.366, 16.53], [1.596, 10.202, 20.934], [1.929, 0.408, 15.046], [9.252, 4.952, 22.942], [6.714, 9.687, 17.336], [4.547, 1.538, 13.948], [9.567, 3.205, 21.126], [8.491, 5.563, 18.45], [3.138, 9.428, 18.554], [8.102, 10.2, 22.517], [9.572, 10.206, 21.128], [4.319, 3.2, 21.128], [8.658, 9.118, 17.058], [0.755, 4.791, 13.493], [6.846, 6.703, 20.933], [9.57, 6.703, 21.122], [4.542, 10.435, 16.568], [8.159, 6.47, 15.202], [1.598, 6.677, 17.549], [3.501, 1.506, 15.874], [8.101, 3.202, 22.519], [4.321, 10.199, 21.126], [6.847, 10.197, 20.935], [6.81, 4.954, 22.889], [1.56, 8.451, 22.885], [8.682, 3.856, 17.477], [1.597, 6.699, 20.93], [1.333, 10.232, 18.823], [4.683, 3.009, 16.517], [4.321, 6.7, 21.126], [0.185, 1.456, 21.418], [4.071, 7.54, 16.469], [5.101, 1.451, 19.254], [10.419, 2.861, 17.132], [5.066, 10.114, 18.548], [5.177, 3.313, 18.447], [9.252, 8.45, 22.938], [8.333, 4.613, 15.731], [0.188, 8.452, 21.414], [5.439, 8.45, 21.419], [2.852, 6.7, 22.514], [2.851, 3.202, 22.517], [4.001, 8.45, 22.942], [10.331, 6.755, 18.447], [2.852, 10.199, 22.516], [6.844, 3.201, 20.936], [6.808, 1.451, 22.889], [5.573, 8.602, 15.867], [5.076, 5.005, 15.582], [1.392, 1.658, 10.82], [3.953, 9.733, 10.923], [5.633, 5.159, 19.162], [9.208, 2.315, 12.382], [3.267, 7.428, 18.291], [2.326, 8.752, 15.616], [4.682, 4.831, 12.944], [-0.032, 2.381, 14.273], [5.025, 9.38, 14.102], [3.786, 3.182, 13.079], [2.236, 5.081, 16.243], [3.196, 8.16, 11.353], [9.293, 10.546, 15.178]]}, "run_times": ["melt and quench of 2 cells with the learned potential PET-MAD, 64 runs (158 atoms): 2,712 to 5,168 s each on 4 vCPUs (AMD EPYC, Intel Xeon).", "r²SCAN relaxation, 124 runs (158 atoms): 103 to 993 s each on 16 vCPUs (AMD EPYC, Intel Xeon).", "HSE06 single point, 3 runs (158 atoms): 887 to 1,082 s each on 16 vCPUs (Intel Xeon)."]}